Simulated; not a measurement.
{"formula": "Sr2Ru2Ge2N", "space_group": "C2/m", "property": "surface energy and work function", "of": {"face": "(2 0 -1)", "termination": "Ge, with Ru at 0.41 Å beneath it as cut"}, "method": {"name": "r²SCAN on a slab", "program": "dft", "known_error": "In our r²SCAN tests, work functions were 0.2 eV too low on average and up to 0.7 (37 faces of 16 crystals), and five elements' mean surface energies within 21% of measurement; compounds' are untested."}, "notes": ["The surface stress is rough: in our test on one face of a metal, it went from 0.8 to 1.9 N/m with the mesh and the thickness.", "The cut breaks 15.8 Sr–Ge (3.33 Å), 7.9 Ru–Ge (2.46 Å), 7.9 Ru–Ru (3.08 Å) and 4.0 Sr–Ru (3.61 Å) bonds per nm², for the two new faces together.", "The slab is bare and stoichiometric. A learned potential (PET-OMat) chose its cut and starting positions, from which r²SCAN relaxed it. A reconstruction may have been missed, and no other thickness was tried."], "caution": "Some of these results are doubtful; see the notes after them.", "structure": {"cell": {"a": 11.524, "b": 4.092, "c": 7.339, "beta": 125.4}, "sites": [["Sr", "4i", 0.4423, 0, 0.6986], ["Ru", "4i", 0.1832, 0, 0.0708], ["Ge", "4i", 0.1835, 0, 0.736], ["N", "2a", 0, 0, 0]], "relaxed_in": "r²SCAN", "starting_structure": "a calculated one from the Alexandria database", "slab": {"atoms": 21, "thickness_A": 16.8, "surface_cell": {"a": 4.09, "b": 6.5, "gamma": 71.7}}}, "values": {"surface_energy_J_per_m2": 1.14, "work_function_eV": 4.23, "tensile_surface_stress_averaged_over_directions_N_per_m": 0.6, "outer_atoms_move_out_from_slab_middle_A": {"Ge": 0.19}}, "ground_state": {"method": "r²SCAN", "program": "dft", "energy_above_hull_meV_per_atom": 0, "magnetic_order": "none"}, "notes_on_the_results": {"notes": ["The final run, on a finer mesh than the relaxation's, leaves forces of up to 0.10 eV/Å, so the moves are rough.", "Another cut of this face gives 1.22 J/m²."]}, "run_times": {"this_property": ["The learned potential PET-OMat, first guess at the structure, which DFT may not use (7 atoms): 10 s on 4 vCPUs (AMD EPYC).", "The learned potential PET-OMat, screening and relaxations of candidate slabs, 3 runs (at most 112 atoms): from 41 s (1 face) to 2.8 min (15 faces) on 16 vCPUs, summing to 4.1 min.", "r²SCAN relaxation in a fixed cell, 5 runs (cell with vacuum): from 28 s (21 atoms, 45 k-points, 5 steps) to 1.9 min (42 atoms, 25 k-points, 8 steps) on 16 vCPUs, summing to 4.5 min.", "r²SCAN single point, 10 runs: from 15 s (7 atoms, 1,568 k-points) to 61 s (42 atoms, 56 k-points, cell with vacuum) on 16 vCPUs (AMD EPYC), summing to 6.2 min.", "Together these used 4.0 vCPU-hours.", "These runs were for 5 cuts of its faces together."]}}